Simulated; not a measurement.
{"formula": "VTeO4", "space_group": "P2_1/c", "property": "electric field gradients and quadrupole couplings", "method": {"name": "r²SCAN+U+rVV10 (U = 1 eV on V)", "program": "dft", "known_error": "In our tests on 74 crystals, none a known magnet or with a U, 83 quadrupole couplings lay typically 10% from the measured ones, but small ones can be far off, and in four salts with nearly degenerate d orbitals Fe's Mössbauer splittings were mostly 1.6 to 3 times too large."}, "notes": ["The gradients are for atoms at rest. Vzz is the tensor's principal value of largest size. A coupling is the size of eQVzz/h, for the isotope's tabulated quadrupole moment Q (Stone, IAEA, INDC(NDS)-0833, 2021). A site's number counts its element's sites in the structure's order.", "Spin–orbit coupling is left out, which can move the gradients at and beside Te. In our tests it moved some heavy elements' by next to nothing, and Bi's in Bi₂Se₃ by over half.", "The gradients are those of the magnetic state, whose order, uneven filling of the orbitals or slight distortion can give a site a gradient or an asymmetry that the structure's symmetry forbids. Where it makes a site's atoms differ, the largest is given. An NQR line leaves out the hyperfine field of that order, which would split it.", "The remaining notes are on the crystal's structure and ground state.", "A real form can lie above another if it is made at high pressure or temperature. DFT can also misrank two forms, as r²SCAN puts rutile above anatase, and hcp Co above bcc.", "r²SCAN+U+rVV10 can choose the wrong magnetic order, or give one to a crystal that really has none.", "A U can give moments to a compound with one d electron that really has none, as it does the metal SrVO₃, and VO₂, whose ions really pair."], "caution": "Some of these results are doubtful; see the notes after them.", "structure": {"cell": {"a": 4.27, "b": 13.406, "c": 5.423, "beta": 91.14}, "sites": [["V", "4e", 0.1684, 0.1597, 0.1642], ["Te", "4e", 0.4538, 0.6096, 0.8558], ["O", "4e", 0.2118, 0.6638, 0.3266], ["O", "4e", 0.2465, 0.0797, 0.8762], ["O", "4e", 0.2939, 0.2223, 0.4835], ["O", "4e", 0.3169, 0.0466, 0.3704]], "relaxed_in": "r²SCAN+U+rVV10 (U = 1 eV on V)", "starting_structure": "a measured one from the Crystallography Open Database"}, "values": {"sites": {"V": {"Vzz_1e21_V_per_m2": 8.58, "asymmetry": 0.15, "Vzz_axis": "along a (towards a neighbouring O)", "isotope": "51V", "quadrupole_coupling_size_MHz": 10.8, "highest_NQR_line_MHz": 2.31}, "Te": {"Vzz_1e21_V_per_m2": -50.9, "asymmetry": 0.35}, "O1": {"Vzz_1e21_V_per_m2": 0.84, "asymmetry": 0.26, "isotope": "17O", "quadrupole_coupling_size_MHz": 0.521, "highest_NQR_line_MHz": 0.154}, "O2": {"Vzz_1e21_V_per_m2": 11.1, "asymmetry": 0.43, "isotope": "17O", "quadrupole_coupling_size_MHz": 6.85, "highest_NQR_line_MHz": 1.99}, "O3": {"Vzz_1e21_V_per_m2": -7.2, "asymmetry": 0.7, "isotope": "17O", "quadrupole_coupling_size_MHz": 4.46, "highest_NQR_line_MHz": 1.24}, "O4": {"Vzz_1e21_V_per_m2": -9.17, "asymmetry": 0.83, "isotope": "17O", "quadrupole_coupling_size_MHz": 5.68, "highest_NQR_line_MHz": 1.54}}}, "ground_state": {"method": "r²SCAN+U+rVV10", "program": "dft", "energy_above_hull_meV_per_atom": 15, "magnetic_order": "ferromagnetic", "kind_of_order_is_decided_in_this_method": false}, "notes_on_the_results": {"notes": ["Among the atoms of V, Vzz lies along 2 different directions.", "By Löwdin's projections, V's d orbitals hold 3.24 electrons, and dxy + dx²−y² − (dxz + dyz)/2 − dz² is +0.35, with z along the axis of Vzz. These counts move charge from anions to cations, so they compare only between sites with like neighbours, and to about 0.03 electron. A positive imbalance makes Vzz more positive, but uneven p orbitals, which aren't counted, often outweigh it.", "Where the asymmetry is near 1, Vzz's sign and axis say little.", "The remaining notes are on the crystal's structure and ground state.", "The crystal lies 15 meV per atom above another structure of this formula, one from the Materials Project in space group P2_1/c too but with its atoms arranged differently.", "The magnetic order is undecided, since the lowest states are too close to rank with confidence.", "The gap depends on the order: in r²SCAN+U+rVV10 and on the same k-points, another state, with opposed spins and no net moment, has a gap that is 0.13 eV wider.", "The electrons with a U may settle in several states, and this is the lowest that a search found in this cell."]}, "run_times": {"this_property": ["r²SCAN+U+rVV10 single point with electric field gradients (24 atoms, 180 k-points, spin-polarised): 51 s on 16 vCPUs (AMD EPYC).", "r²SCAN+U+rVV10 single point (24 atoms, 180 k-points, spin-polarised): 64 s on 16 vCPUs (AMD EPYC).", "Together these used 31 vCPU-minutes."]}}